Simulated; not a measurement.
{"subject": "rutile GeO₂ with Nb on 6.25% of the Ge sites (2.2×10²¹ cm⁻³)", "series": ["Dopants on 6.25% of the Ge sites of rutile GeO₂ (2.2×10²¹ cm⁻³)", "Nb on Ge in rutile GeO₂"], "host": {"name": "rutile GeO₂", "space_group": "P4_2/mnm", "conventional_vectors_ang": {"a": [4.412, 0.0, 0.0], "b": [0.0, 4.412, 0.0], "c": [0.0, 0.0, 2.87]}, "about": "Its lattice was relaxed beforehand in our DFT code, with r²SCAN.", "conduction_edge_at": "Γ", "valence_edge_at": "Γ"}, "cell": {"about": "One neutral dopant in a periodic cell with the undoped lattice, so the dopants form an ordered array, all of them substitutional, with no pairs, clusters or compensating defects. It doesn't show whether so much can be dissolved, or how much of it would be active in a real sample. In particular, one neutral dopant can't form a negative DX centre by taking another's electron.", "formula": "Ge15O32Nb", "nearest_dopants_apart_ang": 8.5, "vectors_ang": [[4.412, 4.412, 5.74], [-4.412, 4.412, -5.74], [-4.412, 4.412, 5.74]]}, "structure": {"method": "r²SCAN in VASP 6.6.1 (our patched build), on a k-mesh of 3×3×3, through Γ, with our own optimiser. PBEsol first relaxed 6 starts with no symmetry in a cell of 72 atoms: the dopant on its site, with its neighbours moved out or in, with a bond broken in either of two ways, and shaken. r²SCAN then relaxed the lowest few there, each with the symmetry that it nearly had, and the best once more with no symmetry and a bond stretched. The lowest, and up to three others that might be lower at this concentration, were then relaxed in this cell. A form with less symmetry is taken only if it's lower by about 0.03 eV. In r²SCAN, a dopant whose valence differs from the replaced atom's began with a moment, and unless one is given lost it, or was lower without it. A hybrid's own relaxation, which wasn't run, might trap a carrier that this leaves free.", "site": "Ge site, beside 6 O", "point_group": "mmm", "keeps_the_site's_symmetry": true, "dopant's_move_ang": 0.0, "bonds_ang": ["O 1.990", "O 1.990", "O 1.997", "O 1.997", "O 1.997", "O 1.997"], "moment_bohr_magnetons": 1.0, "the_replaced_atom's_bonds_ang": ["O 1.878", "O 1.878", "O 1.878", "O 1.878", "O 1.908", "O 1.908"], "atoms_near_the_dopant_ang": ["Nb 0.000 0.000 0.000", "O 1.407 1.407 0.000", "O -1.407 -1.407 0.000", "O -0.884 0.885 1.557", "O -0.884 0.885 -1.557", "O 0.885 -0.884 1.557", "O 0.884 -0.885 -1.557", "Ge 0.000 0.000 -2.921", "Ge 0.000 0.000 2.921", "O -3.035 1.328 0.000", "O -1.328 3.035 0.000", "O 1.328 -3.035 0.000", "O 3.035 -1.328 0.000", "O 1.351 1.351 -2.862", "O 1.351 1.351 2.862", "O -1.351 -1.351 2.862", "O -1.351 -1.351 -2.862", "Ge -2.210 2.210 1.447", "Ge -2.210 2.210 -1.447", "Ge 2.210 -2.210 1.447", "Ge 2.210 -2.210 -1.447", "Ge 2.240 2.240 1.444", "Ge 2.240 2.240 -1.444", "Ge -2.240 -2.240 1.444", "Ge -2.240 -2.240 -1.444", "O 0.868 3.563 1.432", "O 3.563 0.868 1.432", "O 0.868 3.563 -1.432", "O 3.563 0.868 -1.432", "O -3.563 -0.868 1.432", "O -0.868 -3.563 1.432", "O -3.563 -0.868 -1.432", "O -0.868 -3.563 -1.432"]}, "lattice_strain": {"method": "r²SCAN in VASP 6.6.1 (our patched build): the doped cell's stress, less the undoped cell's and corrected for the plane waves' cutoff and the forces left on its atoms, over the host's stiffness. This is the strain that would free the cell, to first order, averaged over the dopant's orientations. It includes the free carriers' own effect. The bands below are at the undoped lattice, and the gap's further change is the undoped host's under this strain, in r²SCAN.", "known_error": "Against measured lattices, for 17 dopants in Si, Ge, diamond, GaAs, GaSb and two oxides, the median error in the strain over the dopants' density was 0.25 Å³, or 9%, with every sign right, which passed our check. In those oxides, Nb's in SrTiO₃ was 1% too large, and Sn's in In₂O₃ 37% too small. It has no layered host.", "mean_linear_strain_percent": 0.617, "by_axis_percent": {"across c": 0.413, "along c": 1.026}, "linear_strain_over_the_dopants'_density_ang3": 2.76, "gap's_further_change_eV": -0.284}, "bands": {"method": "Each method is a self-consistent run in VASP 6.6.1 (our patched build) on the structure above, with a Gaussian smearing of 0.08 eV and no spin–orbit coupling. Our own script unfolds its orbitals by projecting them on the host's Bloch states. A doped cell's band edge is where most of the weight of the host's edge state has gone, so the dopant's own states may lie in the gap beyond it. Where the dopant splits degenerate states, an edge or valley is the mean of those that fold onto one k-point of the cell. Changes are from the same cell with no dopant, and an edge's own shift is against the mean potential at the cores of the host's atoms beyond the dopant's neighbours. A share on an atom is that of the weight within all the atoms' spheres. Carriers count as free where over half of their orbital (or 35%, if that gives a whole number of them) lies on the host's few states nearest the edge, or nearly all on its nearest dozen, and the edge itself holds some. Two filled orbitals that share one such state evenly count as one. The plane waves reach 430 eV, with the PAW files Ge_d_GW, Nb_sv and O_GW. The array folds host states near the conduction edge onto each other, and the dopant's self-consistent potential mixes them. The scattering potential is the root-mean-square matrix element between those that first become nearly level, about 1.89 eV from the edge and 0.90 Å⁻¹ apart, times the cell's volume. Where a second band is nearly level at the same wavevector, the mean includes the element with it too, which may be zero by symmetry. In the Born approximation the rate of scattering between them goes as its square. It isn't a mobility, and says nothing of scattering between other states. It's left out where the dopant mixes them strongly with further levels. Levels are from the doped cell's valence edge, and their ranges are over the k-points that were run. The dopant's own are the states with over a quarter of their weight on it, within the energies that were looked at.", "known_error": "Which of a dopant's carriers are bound, and its own levels, weren't checked against measurements, and one dopant in a cell can't be a mixture of charge states. Mo on 6.25% of In₂O₃'s In sites has no free electrons here in HSE06, though measured Mo-doped films have 2 to 5×10²⁰ cm⁻³. In our tests on F in ZnO and Al in Si, a cutoff of 620 eV with finer grids moved the meta-GGAs' change of gap, Fermi level and mass by at most 1%. For Al in 54 atoms of Si, a finer k-mesh moved HSE06's by 3%, 1% and under 1%. The array's shape matters. For 147 dopants in two shapes of cell, scaled to one concentration, r²SCAN's change of gap differed by a median of 0.012 eV (28% of it), and for one in ten by over 0.04 eV, or more than its own size. ", "HSE06, a screened hybrid": {"k_mesh": "2×2×2, shifted off Γ", "spin": "It was started with a moment, and the array's moments are all parallel. An edge's level is the two spins' mean.", "outcome": "It gives no free carriers.", "moment_bohr_magnetons": {"cell": 1.0, "in_the_dopant's_sphere": 0.78, "in_its_neighbours'": -0.06}, "undoped_gap_eV": 3.719, "gap_change_eV": 0.322, "conduction_edge": {"shift_eV": 0.302, "weight_kept_percent": 90, "on_the_dopant_percent": 0.5, "minority_spin_over_majority_eV": 0.013}, "valence_edge": {"shift_eV": -0.02, "weight_kept_percent": 99, "on_the_dopant_percent": 0.1, "minority_spin_over_majority_eV": -0.005}, "gap_between_the_cell's_filled_and_empty_bands_at_the_k_points_run_eV": 1.384, "conduction_band_at_the_level_that_one_electron_for_each_dopant_would_reach": {"slope_over_the_undoped_band's": 0.93, "with_only_the_seven_nearest_put_down_to_the_array": 0.89, "with_the_array's_own_slowing": 0.85, "weight_kept_percent": 80, "on_the_dopant_percent": 6.6, "mostly_in_its_shell": "d", "on_the_replaced_atom_when_undoped_percent": 3.4}, "impurity_bands_in_the_gap": [{"spin": "majority", "mean_eV": 2.59, "range_eV": [2.47, 2.65], "filled_percent": 100, "on_the_dopant_percent": 80, "on_its_neighbours_percent": 5, "can_hold_electrons": 1}], "dopant's_own_levels": [{"shell": "d", "lies": "in the gap", "spin": "majority", "mean_eV": 2.59, "range_eV": [2.57, 2.6], "filled_percent": 100, "on_the_dopant_percent": 80}, {"shell": "d", "lies": "in the conduction band", "spin": "majority", "mean_eV": 5.26, "range_eV": [5.19, 5.33], "filled_percent": 0, "on_the_dopant_percent": 71}, {"shell": "d", "lies": "in the conduction band", "spin": "minority", "mean_eV": 5.66, "range_eV": [5.52, 5.76], "filled_percent": 0, "on_the_dopant_percent": 68}, {"shell": "d", "lies": "in the conduction band", "spin": "majority", "mean_eV": 5.67, "range_eV": [5.64, 5.69], "filled_percent": 0, "on_the_dopant_percent": 79}, {"shell": "d", "lies": "in the conduction band", "spin": "minority", "mean_eV": 6.11, "range_eV": [6.08, 6.14], "filled_percent": 0, "on_the_dopant_percent": 82}], "energies_looked_at_eV": [-1.2, 7.5], "notes": ["The cell's own gap is narrower than that between these edges, since other states lie between them."]}, "r²SCAN, a meta-GGA": {"k_mesh": "6×6×6, shifted off Γ", "spin": "It was started with a moment, and the array's moments are all parallel. An edge's level is the two spins' mean.", "outcome": "It gives no free carriers.", "moment_bohr_magnetons": {"cell": 1.0, "in_the_dopant's_sphere": 0.76, "in_its_neighbours'": -0.05}, "undoped_gap_eV": 2.453, "gap_change_eV": 0.333, "conduction_edge": {"shift_eV": 0.299, "weight_kept_percent": 89, "on_the_dopant_percent": 0.7, "minority_spin_over_majority_eV": 0.012}, "valence_edge": {"shift_eV": -0.034, "weight_kept_percent": 99, "on_the_dopant_percent": 0.1, "minority_spin_over_majority_eV": -0.002}, "gap_between_the_cell's_filled_and_empty_bands_at_the_k_points_run_eV": 0.234, "impurity_bands_in_the_gap": [{"spin": "majority", "mean_eV": 2.47, "range_eV": [2.35, 2.55], "filled_percent": 100, "on_the_dopant_percent": 79, "on_its_neighbours_percent": 4, "can_hold_electrons": 1}], "dopant's_own_levels": [{"shell": "d", "lies": "in the gap", "spin": "majority", "mean_eV": 2.47, "range_eV": [2.36, 2.55], "filled_percent": 100, "on_the_dopant_percent": 79}, {"shell": "d", "lies": "in the conduction band", "spin": "majority", "mean_eV": 4.11, "range_eV": [3.78, 4.35], "filled_percent": 0, "on_the_dopant_percent": 72}, {"shell": "d", "lies": "in the conduction band", "spin": "minority", "mean_eV": 4.49, "range_eV": [4.14, 4.84], "filled_percent": 0, "on_the_dopant_percent": 67}], "energies_looked_at_eV": [-1.2, 6.3], "notes": ["The cell's own gap is narrower than that between these edges, since other states lie between them."]}, "TASK, a meta-GGA made for band gaps": {"k_mesh": "6×6×6, shifted off Γ", "spin": "It was started with a moment, and the array's moments are all parallel. An edge's level is the two spins' mean.", "outcome": "It gives no free carriers.", "moment_bohr_magnetons": {"cell": 1.0, "in_the_dopant's_sphere": 0.82, "in_its_neighbours'": -0.12}, "undoped_gap_eV": 3.378, "gap_change_eV": 0.333, "conduction_edge": {"shift_eV": 0.292, "weight_kept_percent": 90, "on_the_dopant_percent": 0.6, "minority_spin_over_majority_eV": 0.024}, "valence_edge": {"shift_eV": -0.041, "weight_kept_percent": 99, "on_the_dopant_percent": 0.1, "minority_spin_over_majority_eV": -0.008}, "gap_between_the_cell's_filled_and_empty_bands_at_the_k_points_run_eV": 0.817, "scattering_potential_for_electrons_eV_ang3": 49.0, "impurity_bands_in_the_gap": [{"spin": "majority", "mean_eV": 2.81, "range_eV": [2.7, 2.88], "filled_percent": 100, "on_the_dopant_percent": 80, "on_its_neighbours_percent": 4, "can_hold_electrons": 1}], "dopant's_own_levels": [{"shell": "d", "lies": "in the gap", "spin": "majority", "mean_eV": 2.81, "range_eV": [2.72, 2.88], "filled_percent": 100, "on_the_dopant_percent": 80}, {"shell": "d", "lies": "in the conduction band", "spin": "majority", "mean_eV": 4.45, "range_eV": [4.21, 4.62], "filled_percent": 0, "on_the_dopant_percent": 76}, {"shell": "d", "lies": "in the conduction band", "spin": "minority", "mean_eV": 5.2, "range_eV": [4.83, 5.63], "filled_percent": 0, "on_the_dopant_percent": 70}], "energies_looked_at_eV": [-1.2, 7.2], "notes": ["The cell's own gap is narrower than that between these edges, since other states lie between them."]}, "LAK, a meta-GGA made for gaps and bonding": {"k_mesh": "6×6×6, shifted off Γ", "spin": "It was started with a moment, and the array's moments are all parallel. An edge's level is the two spins' mean.", "outcome": "It gives no free carriers.", "moment_bohr_magnetons": {"cell": 1.0, "in_the_dopant's_sphere": 0.78, "in_its_neighbours'": -0.05}, "undoped_gap_eV": 2.866, "gap_change_eV": 0.335, "conduction_edge": {"shift_eV": 0.303, "weight_kept_percent": 90, "on_the_dopant_percent": 0.6, "minority_spin_over_majority_eV": 0.011}, "valence_edge": {"shift_eV": -0.032, "weight_kept_percent": 99, "on_the_dopant_percent": 0.1, "minority_spin_over_majority_eV": -0.002}, "gap_between_the_cell's_filled_and_empty_bands_at_the_k_points_run_eV": 0.695, "scattering_potential_for_electrons_eV_ang3": 48.0, "impurity_bands_in_the_gap": [{"spin": "majority", "mean_eV": 2.43, "range_eV": [2.32, 2.5], "filled_percent": 100, "on_the_dopant_percent": 80, "on_its_neighbours_percent": 5, "can_hold_electrons": 1}], "dopant's_own_levels": [{"shell": "d", "lies": "in the gap", "spin": "majority", "mean_eV": 2.43, "range_eV": [2.34, 2.5], "filled_percent": 100, "on_the_dopant_percent": 80}, {"shell": "d", "lies": "in the conduction band", "spin": "majority", "mean_eV": 4.25, "range_eV": [3.96, 4.52], "filled_percent": 0, "on_the_dopant_percent": 75}, {"shell": "d", "lies": "in the conduction band", "spin": "minority", "mean_eV": 4.73, "range_eV": [4.41, 4.99], "filled_percent": 0, "on_the_dopant_percent": 70}], "energies_looked_at_eV": [-1.2, 6.7], "notes": ["The cell's own gap is narrower than that between these edges, since other states lie between them."]}, "agreement": "The methods agree on the number of free carriers. At the undoped lattice the gap widens in HSE06, r²SCAN, TASK and LAK."}, "run_times": ["PBEsol relaxation of a doped cell in VASP, 6 runs (72 atoms): 363 to 1,291 s each on 8 vCPUs (AMD EPYC).", "r²SCAN relaxation of a doped cell in VASP, 5 runs (48 to 72 atoms): 1,120 to 5,770 s each on 32 vCPUs (AMD EPYC, Intel Xeon).", "r²SCAN stress of the doped cell in VASP (48 atoms): 2,436 s on 32 vCPUs (Intel Xeon).", "r²SCAN stress of the undoped cell in VASP (48 atoms): 935 s on 32 vCPUs (AMD EPYC).", "r²SCAN bands of the doped cell in VASP (48 atoms): 2,411 s on 32 vCPUs (AMD EPYC).", "r²SCAN bands of the undoped cell in VASP (48 atoms): 653 s on 32 vCPUs (AMD EPYC).", "TASK bands of the doped cell in VASP (48 atoms): 3,119 s on 32 vCPUs (AMD EPYC).", "TASK bands of the undoped cell in VASP (48 atoms): 643 s on 32 vCPUs (AMD EPYC).", "LAK bands of the doped cell in VASP (48 atoms): 3,668 s on 32 vCPUs (AMD EPYC).", "LAK bands of the undoped cell in VASP (48 atoms): 522 s on 32 vCPUs (AMD EPYC).", "HSE06 bands of the doped cell in VASP (48 atoms): 2,782 s on 32 vCPUs (Intel Xeon).", "HSE06 bands of the undoped cell in VASP (48 atoms): 1,216 s on 32 vCPUs (AMD EPYC)."]}